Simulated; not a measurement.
{"formula": "La3BeVS7", "space_group": "P6_3", "property": "phonon spectrum", "method": {"name": "harmonic phonons by finite displacements in r²SCAN", "program": "The DFT code for the forces and phonopy 4.13 for the interpolation, with our own scripts for the force constants and sums", "known_error": "In our tests of r²SCAN on magnetic insulators, mostly with a U, the highest optical frequency at Γ, without any longitudinal shift, was typically 1% from the measured one and at worst 35% (17 crystals), and the entropy, which lacks the spins' part, up to 22% too low (4)."}, "notes": ["The force constants are from frozen waves at 8 distinct wavevectors, on a superlattice that is at least 12 Å across.", "Its magnetic state has less symmetry than its space group, as has any distortion that comes with it, which can split modes, and where it makes two kinds of one named point, the softer is listed.", "The sums over the modes are given whether or not the crystal survives to each temperature, and leave out anharmonicity, thermal expansion and the spins' part.", "An instability between the calculated wavevectors could be missed, as could a weak one to a uniform strain.", "The Debye temperature is that of a Debye spectrum with the same mean frequency, and can lie far from the usual one, which rests on the sound waves.", "The dispersion's lines are in the reciprocal axes of the conventional cell, and run from Γ up to the wave that doubles the primitive cell. A point with * is interpolated, which is least sure for the lowest branches, and can make a real mode imaginary. The moments make some equivalent directions unlike. Each line is only one of those, and its indices don't say which. Without the LO–TO splitting, its longitudinal modes may be too low at ζ = 0, and any interpolated point is less sure.", "The remaining notes are on the crystal's structure and ground state.", "r²SCAN can choose the wrong magnetic order, or give one to a crystal that really has none."], "caution": "Some of these results are doubtful; see the notes after them.", "structure": {"cell": {"a": 10.167, "c": 6.007}, "sites": [["La", "6c", 0.1419, 0.3908, 0], ["Be", "2b", "1/3", "2/3", 0.4137], ["V", "2a", 0, 0, 0.3001], ["S", "2b", "1/3", "2/3", 0.7634], ["S", "6c", 0.0799, 0.218, 0.5529], ["S", "6c", 0.1119, 0.5916, 0.2856]], "relaxed_in": "r²SCAN", "starting_structure": "a calculated one from the Materials Project"}, "values": {"has_imaginary_modes": false, "highest_frequency_cm-1": 543, "optical_frequencies_at_gamma_cm-1": [57, 67, 67, 67, 69, 75, 77, 79, 82, 88, 97, 99, 107, 117, 126, 129, 143, 160, 162, 163, 163, 168, 169, 170, 173, 181, 184, 189, 194, 202, 202, 207, 209, 209, 209, 210, 217, 220, 222, 230, 231, 232, 232, 233, 236, 242, 245, 247, 253, 254, 265, 271, 274, 276, 278, 292, 301, 310, 313, 319, 325, 329, 332, 465, 467, 483, 485, 519, 527], "frequencies_at_zone_boundary_cm-1": {"M": [37, 45, 47, 49, 61, 61, 70, 71, 74, 78, 80, 86, 86, 93, 95, 110, 110, 112, 132, 138, 151, 161, 162, 167, 168, 173, 177, 180, 182, 187, 190, 196, 200, 203, 204, 206, 210, 211, 213, 215, 220, 225, 227, 228, 229, 232, 233, 236, 245, 246, 248, 250, 254, 263, 269, 276, 276, 282, 298, 306, 307, 317, 318, 322, 327, 332, 465, 480, 483, 484, 522, 524], "A": [48, 48, 51, 51, 69, 69, 71, 71, 76, 76, 96, 96, 103, 103, 113, 113, 124, 124, 130, 130, 134, 134, 159, 159, 168, 168, 168, 168, 183, 183, 193, 193, 198, 198, 201, 201, 205, 205, 213, 213, 216, 216, 228, 228, 236, 236, 246, 246, 248, 248, 253, 253, 274, 274, 279, 279, 283, 283, 287, 287, 295, 295, 307, 307, 327, 327, 475, 475, 477, 477, 542, 542], "L": [50, 50, 57, 57, 68, 68, 71, 71, 80, 80, 90, 90, 102, 102, 106, 106, 118, 118, 134, 134, 141, 141, 161, 161, 163, 163, 168, 168, 186, 186, 196, 196, 197, 197, 202, 202, 203, 203, 213, 213, 214, 214, 232, 232, 234, 234, 246, 246, 250, 250, 255, 255, 272, 272, 277, 277, 283, 283, 290, 290, 297, 297, 303, 303, 327, 327, 475, 475, 478, 478, 542, 542]}, "dispersion_cm-1": {"(ζ, 0, 0)": {"ζ = 0": [0, 0, 0, 57, 67, 67, 67, 69, 75, 77, 79, 82, 88, 97, 99, 107, 117, 126, 129, 143, 160, 161, 163, 163, 168, 169, 170, 173, 181, 184, 189, 194, 202, 202, 207, 209, 209, 209, 210, 217, 220, 222, 230, 231, 232, 232, 233, 236, 242, 245, 247, 253, 254, 265, 271, 274, 276, 278, 292, 301, 310, 313, 319, 325, 329, 332, 465, 467, 483, 485, 519, 527], "ζ = 1/4*": [20, 26, 43, 55, 61, 64, 66, 70, 72, 77, 78, 82, 85, 96, 103, 109, 110, 124, 128, 140, 158, 160, 163, 166, 168, 172, 174, 176, 182, 183, 189, 195, 202, 203, 205, 207, 209, 210, 212, 214, 220, 223, 228, 230, 232, 233, 234, 236, 243, 246, 248, 253, 256, 265, 270, 271, 277, 278, 295, 303, 309, 314, 318, 324, 329, 332, 466, 471, 484, 485, 520, 526], "ζ = 1/2": [37, 45, 47, 49, 53, 61, 67, 71, 75, 78, 78, 85, 88, 93, 95, 110, 112, 112, 130, 140, 153, 158, 163, 167, 168, 173, 177, 179, 183, 187, 190, 193, 203, 203, 205, 205, 208, 210, 211, 215, 220, 224, 227, 229, 229, 233, 234, 238, 242, 247, 251, 253, 257, 263, 269, 270, 275, 278, 298, 306, 308, 317, 317, 322, 328, 332, 467, 478, 482, 486, 521, 524]}, "(ζ, ζ, 0)": {"ζ = 0": [0, 0, 0, 57, 67, 67, 67, 69, 75, 77, 79, 82, 88, 97, 99, 107, 117, 126, 129, 143, 160, 161, 163, 163, 168, 169, 170, 173, 181, 184, 189, 194, 202, 202, 207, 209, 209, 209, 210, 217, 220, 222, 230, 231, 232, 232, 233, 236, 242, 245, 247, 253, 254, 265, 271, 274, 276, 278, 292, 301, 310, 313, 319, 325, 329, 332, 465, 467, 483, 485, 519, 527], "ζ = 1/3*": [44, 45, 51, 53, 55, 60, 68, 69, 70, 81, 81, 81, 92, 95, 96, 101, 116, 116, 118, 146, 148, 160, 163, 166, 170, 170, 176, 183, 185, 186, 190, 195, 199, 203, 205, 207, 210, 211, 212, 213, 220, 224, 227, 229, 229, 231, 235, 237, 244, 247, 249, 251, 254, 262, 269, 272, 278, 279, 303, 303, 308, 318, 318, 319, 328, 331, 468, 480, 480, 486, 523, 523], "ζ = 1/2": [37, 45, 47, 49, 61, 61, 70, 71, 74, 78, 80, 86, 86, 93, 95, 110, 110, 112, 132, 138, 151, 161, 162, 167, 168, 173, 177, 180, 182, 187, 190, 196, 200, 203, 204, 206, 210, 211, 213, 215, 220, 225, 227, 228, 229, 232, 233, 236, 245, 246, 248, 250, 254, 263, 269, 276, 276, 282, 298, 306, 307, 317, 318, 322, 327, 332, 465, 480, 483, 484, 522, 524]}, "(0, 0, ζ)": {"ζ = 0": [0, 0, 0, 57, 67, 67, 67, 69, 75, 77, 79, 82, 88, 97, 99, 107, 117, 126, 129, 143, 160, 161, 163, 163, 168, 169, 170, 173, 181, 184, 189, 194, 202, 202, 207, 209, 209, 209, 210, 217, 220, 222, 230, 231, 232, 232, 233, 236, 242, 245, 247, 253, 254, 265, 271, 274, 276, 278, 292, 301, 310, 313, 319, 325, 329, 332, 465, 467, 483, 485, 519, 527], "ζ = 1/4*": [36, 38, 57, 57, 61, 63, 66, 70, 75, 79, 82, 92, 98, 105, 106, 108, 116, 123, 131, 134, 146, 147, 151, 162, 164, 167, 172, 176, 182, 190, 192, 193, 199, 200, 206, 207, 209, 211, 212, 214, 221, 222, 226, 227, 231, 235, 239, 242, 244, 247, 249, 258, 261, 262, 277, 279, 279, 280, 282, 286, 307, 313, 316, 323, 324, 326, 468, 471, 481, 483, 530, 536], "ζ = 1/2": [48, 48, 51, 51, 69, 69, 71, 71, 76, 76, 96, 96, 103, 103, 113, 113, 124, 124, 130, 130, 134, 134, 159, 159, 168, 168, 168, 168, 183, 183, 193, 193, 198, 198, 201, 201, 205, 205, 213, 213, 216, 216, 228, 228, 236, 236, 246, 246, 248, 248, 253, 253, 274, 274, 279, 279, 283, 283, 287, 287, 295, 295, 307, 307, 327, 327, 475, 475, 477, 477, 542, 542]}}, "density_of_states": {"bin_width_cm-1": 40, "percent_of_modes": [1, 13, 11, 7, 14, 20, 13, 9, 3, 0, 0, 4, 2, 3]}, "mean_frequency_cm-1": 213, "mean_frequency_by_element_cm-1": {"La": 103, "Be": 455, "V": 206, "S": 227}, "debye_temperature_of_the_mean_frequency_K": 409, "widest_gap_cm-1": 133, "branch_groups": [{"branches": 66, "range_cm-1": [0, 332], "kinetic_energy_percent": {"S": 62, "La": 27}}, {"branches": 4, "range_cm-1": [465, 486], "kinetic_energy_percent": {"Be": 86, "S": 14}}, {"branches": 2, "range_cm-1": [519, 543], "kinetic_energy_percent": {"Be": 89, "S": 11}}], "zero_point_energy_meV_per_atom": 39.6, "vibrational_free_energy_meV_per_atom": {"50 K": 39, "100 K": 36, "200 K": 20, "298 K": -6, "600 K": -127, "1000 K": -347}, "vibrational_entropy_J_per_K_mol_atoms": {"50 K": 3.0, "100 K": 9.4, "200 K": 21.1, "298 K": 29.7, "600 K": 46.1, "1000 K": 58.6}, "isochoric_heat_capacity_J_per_K_mol_atoms": {"50 K": 5.7, "100 K": 13.2, "200 K": 20.1, "298 K": 22.5, "600 K": 24.3, "1000 K": 24.7}, "isochoric_specific_heat_at_298_K_J_per_g_K": 0.384, "mean_on_site_force_constant_N_per_m": {"La": 110, "Be": 116, "V": 145, "S": 107}, "rms_displacement_along_one_axis_at_298_K_Å": {"La": 0.097, "Be": 0.103, "V": 0.085, "S": 0.095}, "rms_displacement_along_one_axis_at_0_K_Å": {"La": 0.038, "Be": 0.07, "V": 0.044, "S": 0.052}, "rms_displacement_by_axis_at_298_K_Å": {"La": {"c": 0.107, "perpendicular to c": 0.092}, "Be": {"c": 0.092, "perpendicular to c": 0.107}, "V": {"c": 0.081, "perpendicular to c": 0.086}, "S": {"c": 0.093, "perpendicular to c": 0.096}}}, "ground_state": {"method": "r²SCAN", "program": "dft", "energy_above_hull_meV_per_atom": 27, "magnetic_order": "ferromagnetic", "kind_of_order_is_decided_in_this_method": false}, "notes_on_the_results": {"notes": ["With so small a gap the electrons are smeared by 0.15 eV, as a metal's are, which can put some of them across it.", "The band gap in r²SCAN is too small for Born charges, so the LO–TO splitting is left out near Γ, and the top of each band of modes may be too low. So may the highest frequency, and any gap between the bands may be too wide or not be real.", "The zone's boundary is listed only where a wave doubles the cell. The softest mode there has 77% of its kinetic energy on La and 22% on S, and moves the atoms mostly perpendicular to c. La moves furthest.", "The forces are those of its calculated ferromagnetic order at 0 K.", "The remaining notes are on the crystal's structure and ground state.", "The magnetic order is undecided, since the lowest states are too close to rank with confidence.", "A distortion to a lower symmetry shifts atoms by up to 0.02 Å, which is averaged out in the structure that is given.", "Calculated moments can open a gap as narrow as this crystal's in one that is really a metal, as r²SCAN's do in TaSe₂, though a real gap may also be wider."]}, "run_times": {"this_property": ["r²SCAN single point, 325 runs (spin-polarised): from 81 s (24 atoms, 96 k-points) to 8.5 min (48 atoms, 48 k-points) on 16 vCPUs (AMD EPYC), summing to 24 h.", "phonopy, phonon spectrum and thermal properties from given force constants (24 atoms): 2 s on 4 vCPUs (AMD EPYC).", "phonopy, phonon density of states from given force constants (24 atoms): 2 s on 4 vCPUs (AMD EPYC).", "phonopy, phonon dispersion from given force constants (24 atoms): 2 s on 4 vCPUs (AMD EPYC).", "Together these used 378 vCPU-hours."]}}